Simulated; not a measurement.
{"formula": "Pd2InSn", "space_group": "Imma", "property": "optical response and colour of a metal", "method": {"name": "r²SCAN", "program": "dft", "known_error": "In our tests on 21 metals, its reflectance near 633 nm missed the measured one by 4 percentage points in the median, but by 19 to 28 in copper, TiN and AuAl₂, and in an earlier test by 38 in VN."}, "notes": ["The spectrum is that of independent particles, without local fields or spin–orbit coupling. The free electrons' damping isn't calculated, but taken as 0.1 eV. The transitions between bands are smeared by 0.1 eV, and their lifetimes, which would smooth peaks and dips, are left out.", "A reflectance is a flat surface's at normal incidence, and the colour is that of its mirror reflection in daylight. They and ε are means over polarisations. The film is free-standing and has that mean ε, and the sunlight is AM1.5G. The sphere is far smaller than the wavelength, and a value for a range is a mean over photon energy.", "The lowest plasmon is taken as the first energy at which ε₁ rises through zero with an ε₂ under 2, or under 5 if that zero is sharp. The strongest peak of energy loss can lie far higher. Over 8 eV ε₁ often grazes zero, so the plasmon can be many eV wide, and another zero could have counted. Its energy hasn't been tested against measurement."], "structure": {"cell": {"a": 5.191, "b": 5.185, "c": 11.122}, "sites": [["Pd", "4e", 0, 0.25, 0.0783], ["Pd", "4e", 0, 0.25, 0.5795], ["In", "4e", 0, 0.25, 0.3337], ["Sn", "4e", 0, 0.25, 0.8365]], "relaxed_in": "r²SCAN", "starting_structure": "a calculated one from the Alexandria database"}, "values": {"unscreened_plasma_energy_of_free_electrons_eV": 5.33, "least_unscreened_plasma_energy_over_polarisations_eV": 5.24, "polarisation_of_plasmon_and_onset": "none, as they are those of the mean ε", "lowest_plasmon_eV": 11.08, "interband_onset_eV": null, "reflectance_percent": {"450 nm": 57, "550 nm": 59, "633 nm": 58, "650 nm": 58}, "permittivity_at_633_nm": {"ε1": -2.7, "ε2": 24}, "interband_ε2": {"0.5 eV": 79, "0.75 eV": 52, "1 eV": 32, "1.25 eV": 24, "1.5 eV": 22, "2 eV": 24, "3 eV": 13, "5 eV": 6.6}, "plasmonic_quality_−ε1/ε2_at_633_nm": 0.11, "colour_CIELAB": {"L*": 81, "a*": -1, "b*": 2, "C*": 2}, "sunlight_absorbed_by_an_opaque_piece_percent": 36, "daylight_through_a_10_nm_film_percent": 21, "width_of_hyperbolic_range_eV": 0.0, "absorption_of_a_small_sphere_in_water_um2_per_um3": {"400 to 700 nm": 15, "700 to 1350 nm": 5.3}, "mean_interband_ε2_from_800_to_2500_nm": 39}, "ground_state": {"method": "r²SCAN", "program": "dft", "energy_above_hull_meV_per_atom": 69, "magnetic_order": "none"}, "notes_on_the_results": {"notes": ["The free electrons' plasma energy is 5.33 eV (5.2 along a, 5.4 along b and 5.3 along c). With the transitions between bands, the lowest plasmon lies at 11.08 eV, where the mean ε₁ rises through zero and ε₂, with the free electrons' part, is 1.6.", "Up to 8 eV, the mean ε₂ of the transitions between bands has a local peak of 81 at 0.5 eV. It is already over 1 at 0.3 eV, the lowest energy that is looked at, so no onset is given. A clear window, in which it stays under 1 just above the plasmon, is looked for only where the plasmon lies under 5 eV.", "At 633 nm, by axis, ε is −3.2 + 28i along a, −2.6 + 30i along b and −2.2 + 14i along c. Depending on the polarisation, it reflects 61% along a, 62% along b and 51% along c, a contrast of 10 points by the unrounded values.", "The absorption of a small sphere of it in water has no strong, clear peak between 0.5 and 5 eV, but rises to 81 μm² per μm³ by 5 eV. The sphere's plasmon needs ε₁ near −3.5 and a small ε₂.", "From 2.17 eV to 3.01 eV, ε₁ is negative for one polarisation and positive for another, and that is the widest of several such stretches. But to count as hyperbolic it has to be larger in size than ε₂ in both, and no such range is 0.05 eV wide. Within that stretch it comes nearest at 2.40 eV, where ε is −8.6 + 18i along a, −11 + 19i along b and 1.6 + 15i along c.", "The remaining notes are on the crystal's structure and ground state.", "Another structure of this formula, one from Alexandria in space group P2_1/c, lies 45 meV per atom below the crystal."]}, "run_times": {"this_property": ["r²SCAN single point with independent-particle optics (8 atoms, 432 k-points, 128 bands, k·p interpolation between the k-points): 93 s on 4 vCPUs (AMD EPYC)."]}}